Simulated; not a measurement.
{"formula": "Pd3Cu2Ag", "space_group": "P4/mmm", "property": "relaxed structure and formation energy", "method": {"name": "r²SCAN", "program": "dft", "known_error": "On alloys and other crystals with few anions or none in our tests, it missed measured formation enthalpies by 0.05 eV per atom and volumes by 1.5% on average. Its competing phases and elements may have used any of our builds. Put on one zero, their energies agreed within 0.13 meV per atom in nine of ten, but about one magnetic run in fifty ended in another state."}, "notes": ["A learned potential took the relaxation's first steps, and DFT finished it. No distortion of lower symmetry was looked for, except any that an order of spins or orbitals brings, so the crystal may be unstable against one.", "The hull is built from a list of measured and predicted phases of these elements, in the same method. Most of those were relaxed by a learned potential and then loosely by DFT, which in a few left the potential's cell as it was.", "In our tests the cohesive energies of 22 transition metals missed by 0.4 eV per atom on average, and a compound carries its elements' errors in proportion.", "The states at the Fermi level are averaged over about 0.1 eV.", "A label such as Pd1 counts that element's sites, in the structure's order.", "The formation energy is relative to fcc Pd (ferromagnetic in r²SCAN, unlike the real metal; the moments lower that metal by about 10 meV per Pd atom), fcc Cu and fcc Ag.", "Our list of phases has no other structure of this formula, so none was compared."], "structure": {"cell": {"a": 2.807, "c": 10.788}, "sites": [["Pd", "1a", 0, 0, 0], ["Pd", "2g", 0, 0, 0.3113], ["Cu", "2h", 0.5, 0.5, 0.1561], ["Ag", "1d", 0.5, 0.5, 0.5]], "relaxed_in": "r²SCAN", "before_relaxation": {"source": "a calculated one from the Alexandria database", "space_group": "P4/mmm", "cell": {"a": 2.937, "c": 10.237}, "sites": [["Pd", "1a", 0, 0, 0], ["Pd", "2g", 0, 0, 0.3093], ["Cu", "2h", 0.5, 0.5, 0.155], ["Ag", "1d", 0.5, 0.5, 0.5]]}}, "values": {"formation_energy_eV_per_atom": -0.093, "energy_above_hull_meV_per_atom": 14, "cohesive_energy_eV_per_atom": 3.92, "band_gap_eV": 0.0, "states_at_fermi_level_per_eV_per_atom": 0.47, "unenhanced_sommerfeld_coefficient_mJ_per_K2_per_mol_of_atoms": 1.12, "density_g_per_cm3": 10.82, "volume_Å3_per_atom": 14.17, "magnetic_order": "none", "dimensions_of_bonding": 3, "is_polar": false, "nearest_neighbours_Å": {"Pd–Cu": 2.6, "Ag–Ag": 2.81}, "neighbours": {"Pd1": "8 Cu at 2.60 Å and 4 Pd at 2.81 Å [cuboctahedron]", "Pd2": "4 Cu at 2.60 Å, 4 Pd at 2.81 Å and 4 Ag at 2.84 Å [cuboctahedron]", "Cu": "8 Pd at 2.60 Å and 4 Cu at 2.81 Å [cuboctahedron]", "Ag": "4 Ag at 2.81 Å and 8 Pd at 2.84 Å [cuboctahedron]"}, "shortest_distances_of_other_pairs_Å": {"Cu–Ag": 3.71}, "lowest_mixture_of_other_formulas": [{"formula": "PdCu", "space_group": "Pm-3m", "share_of_atoms": 0.667, "formation_energy_eV_per_atom": -0.124, "structure_is_from": "the Materials Project"}, {"formula": "PdAg", "space_group": "R-3m", "share_of_atoms": 0.333, "formation_energy_eV_per_atom": -0.076, "structure_is_from": "the Materials Project"}], "energy_above_that_mixture_meV_per_atom": 14}, "notes_on_the_results": {"notes": ["No lower state came from starting with parallel spins."]}, "run_times": {"relaxation_and_ground_state": ["The learned potential PET-MAD, first guess at the structure, which DFT may not use (6 atoms): 18 s on 4 vCPUs (AMD EPYC).", "r²SCAN single point, 5 runs (6 atoms): from 7 s (392 k-points, light settings) to 14 s (392 k-points, spin-polarised, light settings) on 4 vCPUs (AMD EPYC), summing to 53 s.", "r²SCAN relaxation (6 atoms, 486 k-points, 11 steps): 29 s on 4 vCPUs (AMD EPYC).", "r²SCAN single point with band energies (6 atoms, 512 k-points, bands at 241 k-points): 19 s on 4 vCPUs (AMD EPYC).", "Together these used 7.9 vCPU-minutes."]}}